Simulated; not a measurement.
{"formula": "CsSnI3", "space_group": "Pnma", "property": "the gap and the moments in a hybrid functional", "method": {"name": "a hybrid functional, starting from the crystal as relaxed in r²SCAN+rVV10", "program": "dft", "settings": {"hybrid": "B3LYP"}, "run_in": "B3LYP", "as_run": ["The DFT code calculated the crystal as relaxed in r²SCAN+rVV10, with no atom moved, in B3LYP, which has 20% exact exchange at every range, with parameters fitted to molecules."], "in_general": "Bands and any moments are made self-consistent in the hybrid from the ground state's magnetic order, with atoms held and without spin–orbit coupling. The less a crystal screens, the more exact exchange it needs. In our tests against 125 nonmagnetic solids' measured gaps, HSE06 was mostly nearer where PBE0 gave under 5 eV, which averaged 0.5 too wide. PBE0 was nearer above. Beyond 6.5 eV both fell short. The DFT code gives the levels and the moments, and our own scripts find the band edges among them.", "caveats": ["Spin–orbit coupling, which is left out, may narrow this gap. In our tests on 207 iodides, pooled over methods from PBE and r²SCAN to hybrids and G₀W₀, it took 0.2 eV off the gap in the median, and up to 0.5.", "Two forms have this group. This is the yellow one, and the black perovskite is calculated apart."]}, "notes": ["The DFT code calculated the crystal as relaxed in r²SCAN+rVV10, with no atom moved, in B3LYP, which has 20% exact exchange at every range, with parameters fitted to molecules."], "values": {"band_gap_by_B3LYP_in_eV": 3.15}, "structure": {"cell": {"a": 10.393, "b": 4.711, "c": 17.707}, "sites": [["Cs", "4c", 0.0856, 0.25, 0.1694], ["Sn", "4c", 0.3442, 0.25, 0.9383], ["I", "4c", 0.204, 0.25, 0.791], ["I", "4c", 0.3349, 0.25, 0.4993], ["I", "4c", 0.4678, 0.25, 0.1183]], "relaxed_in": "r²SCAN+rVV10", "starting_structure": "a measured one from the Crystallography Open Database"}, "notes_on_the_results": {"notes": ["Band gap (B3LYP): 3.15 eV, indirect, from a point near k = (0, 0.17, 0) to a point near k = (0.46, 0, 0). The least direct gap is 3.22 eV, at a point near k = (0.34, 0, 0). Spin–orbit coupling, which is left out, may narrow this gap. In our tests on 207 iodides, pooled over methods from PBE and r²SCAN to hybrids and G₀W₀, it took 0.2 eV off the gap in the median, and up to 0.5. r²SCAN+rVV10's own gap is 2.30 eV, and its least direct gap is 2.37 eV. Here k is in the reciprocal axes of the conventional cell."]}, "run_times": {"this_calculation": ["B3LYP single point with band energies (20 atoms, 10 k-points, bands at 10 k-points): 38 s on 32 vCPUs (AMD EPYC)."]}}